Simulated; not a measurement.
{"formula": "La2RhIrB2N2", "space_group": "P-4m2", "property": "electron–phonon coupling and superconductivity", "method": {"name": "Harmonic phonons and their coupling to the electrons by linear response in PBEsol, with spin–orbit coupling, and then the isotropic Eliashberg equations, with an assumed μ* of 0.13, the conventional value (arXiv:cond-mat/9604124), which we take at the phonons' root mean square energy", "program": "dft", "known_error": "In our tests on 11 heavy superconductors it gave 0.4 to 3.4 times the measured transition temperatures, and typically 0.8 times."}, "notes": ["The mesh of phonons stands for a supercell 12 Å wide. The electrons' smearing of 0.4 eV, with which the phonons were calculated, can hide a weak charge-density wave. For the sums over the Fermi surface, the phonons and their coupling were interpolated onto a much denser mesh.", "A transition temperature of zero means that none was found down to 0.1 K.", "It's in PBEsol since we don't run r²SCAN's linear response with spin–orbit coupling."], "caution": "Some of these results are doubtful; see the notes after them.", "structure": {"cell": {"a": 3.878, "c": 7.523}, "sites": [["La", "2g", 0, 0.5, 0.3273], ["Rh", "1a", 0, 0, 0], ["Ir", "1b", 0.5, 0.5, 0], ["B", "2g", 0, 0.5, 0.856], ["N", "2g", 0, 0.5, 0.6596]], "relaxed_in": "r²SCAN", "starting_structure": "a calculated one from the Open Quantum Materials Database"}, "values": {"electron_phonon_coupling_lambda": 0.32, "lambda_by_the_element_that_moves": {"La": 0.08, "Rh": 0.07, "Ir": 0.05, "B": 0.07, "N": 0.05}, "three_lowest_branches_share_of_lambda_percent": 17, "most_strongly_coupled_share_of_the_zone_that_gives_half_of_lambda_percent": 25, "superconducting_temperature_K": 0.0, "superconducting_temperature_at_other_mu_star_K": {"0.10": 0.18, "0.16": 0}, "superconducting_temperature_anisotropic_K": 0.0, "sommerfeld_coefficient_with_phonon_enhancement_mJ_per_K2_per_mol_of_formula_units": 5.9, "states_of_both_spins_at_fermi_level_per_eV_per_atom": 0.24, "plasma_energy_eV": 3.4, "root_mean_square_fermi_speed_1e6_m_per_s": 0.51, "coupling_weighted_logarithmic_mean_phonon_energy_meV": 25, "coupling_weighted_root_mean_square_phonon_energy_meV": 41, "lambda_times_mean_square_phonon_energy_meV2": 530, "phonon_energy_below_which_half_of_lambda_lies_meV": 25, "highest_phonon_energy_meV": 120}, "ground_state": {"method": "r²SCAN", "program": "dft", "energy_above_hull_meV_per_atom": 0, "magnetic_order": "none"}, "notes_on_the_results": {"notes": ["The values aren't for the structure given, but for the one to which it relaxes again in PBEsol without spin–orbit coupling, where its volume is 2.3% smaller.", "With an eighth of the points on the mesh for the Fermi surface, λ comes out within 1%. The density of states on the mesh for the Fermi surface is 5% above the converged one, so λ is probably about as much too high. The figure that is given for the states at the Fermi level is the converged one, and not the mesh's. The phonons' own mesh wasn't refined. At q = (0.5, 0, 0), q = (0.5, 0, 0.5), q = (0.5, 0.5, 0) and q = (0.5, 0.5, 0.5) in the reciprocal axes of the cell that is given, where a distortion would double the primitive cell, the phonons are merely interpolated, so an instability there could be missed."]}, "run_times": {"this_property": ["PBEsol single point, 2 runs (8 atoms): 6 s (72 k-points) and 18 s (810 k-points) on 4 vCPUs (Intel Xeon).", "PBEsol relaxation (8 atoms, 384 k-points, 7 steps): 25 s on 4 vCPUs (Intel Xeon).", "PBEsol+SOC DFPT electron–phonon coupling with its ground state, Boltzmann resistivity and Eliashberg equations (8 atoms, 486 k-points, 18-point q-mesh, 9,216-point fine k- and q-mesh): 79 min on 60 vCPUs (Intel Xeon).", "Together these used 79 vCPU-hours."]}}